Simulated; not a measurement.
{"formula": "Pd6Te", "space_group": "R-3m", "property": "plasma frequency and Fermi velocity", "method": {"name": "r²SCAN", "program": "The DFT code and BoltzTraP2 26.3.1", "known_error": "In our tests on 28 metals, its plasma frequencies missed the measured ones by 13% in the median and were mostly too high, most of all in the magnets Fe and FeSn, at 1.7 and 2.6 times the measured."}, "notes": ["BoltzTraP2 interpolated the bands from 3806 irreducible k-points. The sums over the Fermi surface are at 300 K, without spin–orbit coupling. The plasma frequency is Drude's, unscreened. All electrons are taken to have one mean free path λ, which isn't calculated. Correlations that make electrons heavier are left out."], "values": {"plasma_frequency_eV": 4.52, "rms_fermi_velocity_1e5_m_per_s": 4.24, "resistivity_times_mean_free_path_1e-16_ohm_m2": 11.0, "lowest_plasma_frequency_eV": 3.83, "highest_plasma_frequency_eV": 4.83, "resistivity_times_mean_free_path_along_best_axis_1e-16_ohm_m2": 9.94, "resistivity_times_mean_free_path_along_worst_axis_1e-16_ohm_m2": 13.9}, "structure": {"cell": {"a": 4.487, "c": 19.151}, "sites": [["Pd", "6c", 0, 0, 0.1403], ["Pd", "6c", 0, 0, 0.2876], ["Pd", "6c", 0, 0, 0.4327], ["Te", "3a", 0, 0, 0]], "relaxed_in": "r²SCAN", "starting_structure": "a calculated one from the Alexandria database"}, "ground_state": {"method": "r²SCAN", "program": "dft", "energy_above_hull_meV_per_atom": 43, "magnetic_order": "none"}, "notes_on_the_results": {"notes": ["The plasma frequency is 4.83 eV in the ab plane and 3.83 along c, with a root mean square of 4.52.", "The resistivity times λ is 9.94 × 10⁻¹⁶ Ω m² in the ab plane and 13.9 along c, with a harmonic mean of 11.0."]}, "run_times": {"this_property": ["r²SCAN single point with band energies, 2 runs (7 atoms, 392 k-points): 14 s (bands at 98 k-points) and 20 s (bands at 213 k-points) on 4 vCPUs (AMD EPYC).", "r²SCAN single point with band energies, 10 runs (7 atoms, 392 k-points): from 9 s (bands at 320 k-points) to 21 s (bands at 1,269 k-points) on 16 vCPUs (AMD EPYC), summing to 2.1 min.", "BoltzTraP2, band interpolation and Boltzmann transport, 4 runs (7 atoms, 5 bands): from 5 s (98 irreducible k-points) to 18 s (1,513 irreducible k-points) on 4 vCPUs (AMD EPYC), summing to 36 s.", "BoltzTraP2, band interpolation and Boltzmann transport (7 atoms, 5 bands, 3,806 irreducible k-points): 49 s on 32 vCPUs (Intel Xeon).", "Together these used 65 vCPU-minutes."]}}